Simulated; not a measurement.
{"formula": "PuSbTe", "space_group": "P4/nmm", "property": "phonon-limited electrical resistivity", "method": {"name": "An attempt at harmonic phonons and their coupling to each spin's electrons by linear response in PBEsol, without spin–orbit coupling, and then at the Boltzmann equation with the spins held as they came out, whose result our own script scales to the converged plasma energies", "program": "dft", "known_error": "It leaves out magnons and disorder of the spins, and in our tests it gave 0.24 to 0.79 times the measured resistivities of seven magnets that are ordered at 300 K, and Fe's current a polarisation of 21%, against 77% measured in a film (arXiv:2412.20531), but no crystal in those tests has f electrons among its bands. Those runs had passed the checks that this one failed."}, "notes": ["Magnons and disorder of the spins are left out. They add to the resistivity and mix the two spins' currents, the more so the nearer the ordering temperature is, which isn't calculated here. PBEsol treats the f electrons of Pu as ordinary band electrons, which is wrong where they are nearly localised. Spin–orbit coupling, which mixes the spins, is left out too, and may matter with Pu.", "The second relaxation and the linear response have no dispersion forces.", "These numbers are for spins that are held in order, which can itself make directions differ. If the real crystal orders only below 300 K, or not at all, then at 300 K its current isn't polarised, and any disordered moments may scatter more than the phonons do.", "It's in PBEsol since we don't run r²SCAN's linear response on magnets.", "The remaining notes are on the crystal's structure and ground state.", "A partly filled 5f shell has several states in r²SCAN, and a calculation can end in one that is up to 0.1 eV per atom above the lowest, with another gap and another ranking of the magnetic orders. In our tests, r²SCAN's volumes for metals with moments on plutonium ran from 6% too small to 10% too large.", "The ground state's moments on plutonium are the spins alone, without the orbital moments that spin–orbit coupling brings. The real moments on plutonium, and their order, may be quite different, and in many such metals they vanish.", "DFT can miss strong correlation in the 5f bands of plutonium, so the real states at the Fermi level may be quite different.", "r²SCAN+rVV10 can give a metal moments that are too large, or that the real one lacks, and can choose the wrong order."], "caution": "Some of these results are doubtful; see the notes after them.", "values": {"resistivity_300K_microohm_cm": null}, "structure": {"origin_choice": 2, "cell": {"a": 4.324, "c": 9.202}, "sites": [["Pu", "2c", 0.25, 0.25, 0.2778], ["Sb", "2a", 0.75, 0.25, 0], ["Te", "2c", 0.25, 0.25, 0.6337]], "relaxed_in": "r²SCAN+rVV10", "starting_structure": "a calculated one from the Materials Project"}, "ground_state": {"method": "r²SCAN+rVV10", "program": "dft", "energy_above_hull_meV_per_atom": 0, "magnetic_order": "antiferromagnetic"}, "notes_on_the_results": {"notes": ["No value is given. It is a semimetal or a poor metal, with a plasma energy of 1.36 eV and 1.42 states per eV per atom in PBEsol for both spins together, whose few or slow carriers depend too much on the functional and the mesh.", "The run's numbers follow all the same. They may be far off.", "The DFT code relaxed the crystal again in PBEsol, starting from the ground state's magnetic order, where its volume is 6.7% smaller and its cell's proportions change by 4%. The moments within its atoms' spheres are within 1% of the ground state's. Linear response gave its harmonic phonons and their coupling to each spin's electrons, on a mesh that stands for a supercell 13 Å wide.", "With the spins held as they came out, the Boltzmann equation gives a perfect crystal 88.1 μΩ cm from phonons at 300 K, as the inverse of its mean conductivity. It is 61.0 in the plane of a and b, and 802 along c. The mean free path, weighted by the current, is 3.81 nm.", "Carriers, in PBEsol: those of each spin have a plasma energy of 0.96 eV and 0.71 states per eV per atom, with λ = 0.14 and λ_tr = 0.14. λ_tr counts each collision by how much it turns the current.", "The two spins conduct alike along every direction, so the current isn't polarised.", "By Drude's formula, the resistivity is scaled from the plasma energies on the Fermi surface's mesh to the converged ones. On half as many points along each axis of that mesh, it differs by up to 22%. For any spin that carries much of the current, the full mesh's density of states is within 3% of the converged one. The phonons' own mesh wasn't refined. The phonons were calculated directly at none of the wavevectors that would double the magnetic cell, so an instability there could be missed."]}, "run_times": {"this_property": ["PBEsol single point, 2 runs (12 atoms, spin-polarised): 19 s (32 k-points) and 42 s (256 k-points) on 4 vCPUs (AMD EPYC).", "PBEsol relaxation (12 atoms, 128 k-points, spin-polarised, 6 steps): 95 s on 16 vCPUs (AMD EPYC).", "PBEsol DFPT electron–phonon coupling with its ground state and Boltzmann resistivity (12 atoms, 243 k-points, 9-point q-mesh, 4,608-point fine k- and q-mesh, spin-polarised): 1.9 h on 60 vCPUs (Intel Xeon).", "Together these used 112 vCPU-hours."]}}